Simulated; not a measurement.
{"step": "Al(N(CH3)2)3* → Al(N(CH3)2)2* + N(CH3)2*", "covered_by": "acac*, 4 in the cell, or 2.0 a nm²", "abbreviations": {"acac": "acetylacetonate, C5H7O2"}, "face": "Al₃Sc(111)", "about": "Part of a network of reactions for the thermal atomic layer deposition of Al3Sc on itself. The slab was cut from the crystal at rev-vdW-DF2's lattice (a = 4.094 Å), and is 7.3 Å thick, with its lowest 50% of atoms held and Al and Sc outermost. In rev-vdW-DF2 it had the lowest surface energy of 9 endings of 5 low-index faces that aren't polar, each in its smallest cell, at chemical potentials midway between those of the film's equilibria with its two neighbouring solids. In rev-vdW-DF2's tests of this slab with Cl, CO and an adatom, a finer k-mesh than the energies' moved an energy of adsorption by up to 0.03 eV (2.3%), a wider cell (where the site was the same) by 0.04 eV (2.8%), and more held layers by 0.11 eV (7.6%), where the percentages are of those energies' mean size.", "method": "Plane-wave PAW DFT in our DFT code. rev-vdW-DF2 made the structures and vibrations, from starts that learned potentials proposed, and r²SCAN+rVV10, optB88-vdW and RPBE are single points on those structures. optB88-vdW is close kin to rev-vdW-DF2, so their agreement shows little. RPBE has no dispersion, so it binds large fragments too weakly, to the slab and to each other. A star marks what is adsorbed. Energies are electronic, with no zero-point energy unless they say so. PET-MAD ran with D3 dispersion. The slab is Al84Sc28, with its lowest 56 atoms held, in a cell of 2.03 nm² by 25 Å, with a dipole correction. Its k-mesh is 2×2 shifted for structures and 2×2 shifted for energies, which are extrapolated from a Gaussian smearing of 0.2 eV. Each energy had a search for lower electronic states. rev-vdW-DF2's also tested for a magnet, and the other methods have spin only where it found one. In a bond or a structure the slab's atoms are marked (s) and the layer's (l), and z is from the slab's highest atom under the layer alone. Atoms count as bonded within 1.22 times the sum of their covalent radii plus 0.1 Å, and hollows of different stacking aren't told apart. Wavenumbers are with the slab held still, so by the reduced mass the stretch of a bond to one of its atoms is too low, by up to about half where that atom is much the lighter. The layer is held still too, so the stretch of a heavy atom's bond to one of its light atoms can be several times too low. The layer's copies are spectators, and whatever the equation names is added to them. Every structure has that same count, which stay whole on the slab but are arranged anew, and its energy is taken against the layer alone, as its own search arranged it, which needn't be the lowest way. What is added can squeeze the spectators into the rest of a small cell, which can cost more than on a wide face at this coverage. Only a metal atom that is added, bare or in a complex, may bond to spectators, and not if one of its ligands is their like. Any other bond to one counts as another species, and so as another step. Whether such a layer would form, or last at a process's temperature, isn't tested here. Each reactant and product is at its lowest found, in a cell of its own with the whole layer. But Al(N(CH3)2)3* was sought by landing the free molecule, so a lower form may lie behind a barrier. A path may pass through such a form, and the values still count from the given one.", "the_layer_alone_in_rev-vdW-DF2": {"copies_by_their_bonds": {"C to 1 Al; O to 1 Al and 1 Sc (×2)": 2, "C to 1 Al; O to 1 Al and 1 Sc; O to 2 Al and 1 Sc": 1, "O to 1 Al and 1 Sc; O to 1 Sc": 1}}, "search": "The learned potential PET-MAD began 18 scans and 40 guesses with the bonds half made, tried tops in 64 further arrangements of the spectators, and refined the lowest. DFT tried 3 of its lowest paths, and a lower one may exist. Moves between sites, of the spectators too, are taken to be faster than the step.", "known_errors": ["Against 15 barriers of small molecules on Ru, Rh, Ir and NiAl, derived from measurements (three are those of functionals that match molecular beams, one of them RPBE), the mean absolute error was 0.41 eV (46% of the mean size) in rev-vdW-DF2, 0.50 (55%) in r²SCAN+rVV10, 0.35 (39%) in optB88-vdW and 0.16 (18%) in RPBE. On average rev-vdW-DF2 put the 7 from the gas 0.56 eV (77%) too low, the 5 splittings on the surface 0.29 eV (31%) too low and the 3 recombinations 0.28 eV (22%) too high. In rev-vdW-DF2, 29 differences between them of over 0.2 eV (0.87 on average) were 58% off, and 86% had the right sign. So rev-vdW-DF2 missed our pass mark (0.2 eV and 25%, with differences under 50% off and 85% right in sign). RPBE met it. Trends between faces are barely tested. No measured case had a halogen, a precursor or a large ligand, or was on Mo or a silicide.", "In all 26 whole reactions that were checked against tabulated enthalpies (of metal halides, carbonyls and RuO₄), all four methods put the way from the gaseous precursor to the film too far uphill, by a mean 1.6 to 1.9 eV a molecule (47% to 57% of the mean size). Their spread doesn't show this error, and how it's shared among the steps is unknown.", "That check is of clean faces. Among spectators only two values were checked, water's binding among O on Ru and CO's barrier to burning among O on Rh (with 0.44 of a layer, against the measured 0.5), and the mean absolute error was 0.18 eV (20% of the mean size) in rev-vdW-DF2, 0.33 (37%) in r²SCAN+rVV10, 0.18 (21%) in optB88-vdW and 0.27 (30%) in RPBE. These are too few for a pass.", "A lower arrangement may exist. A fragment that is no step's reactant has seldom had such a start.", "Of 161 random states and tops on covered faces, a search twice as long from another seed found one lower by over 0.1 eV for 29 (18%), by 1.12 eV at most, and only a higher one for 25. It found one for 1 of the 2 that had none.", "In 14 random cases with no spin in the narrower cells, VASP's r²SCAN+rVV10 gave the saddles' heights over their two ends within 0.008 eV of this program's on average (1.0% of their mean size), and 0.04 eV at worst."], "outcome": "The top is a saddle that was converged on DFT's forces, with a negative curvature along its mode. DFT relaxations from its two sides gave the structures before and after it. Those could stop at 0.05 eV/Å, so either may be a shelf and no true minimum.", "top_above_the_reactants_eV": {"covered": {"rev-vdW-DF2": 0.76, "r²SCAN+rVV10": 0.79, "optB88-vdW": 0.79, "RPBE": 0.75, "range": "0.04 eV, 5% of their mean size (0.03 eV without RPBE)"}, "clean": {"rev-vdW-DF2": 0.49, "r²SCAN+rVV10": 0.51, "optB88-vdW": 0.54, "RPBE": 0.57}}, "top_above_the_free_molecule_eV": {"covered": {"rev-vdW-DF2": -0.91, "r²SCAN+rVV10": -0.82, "optB88-vdW": -1.17, "RPBE": 1.17, "range": "2.34 eV, 230% of their mean size (0.35 eV without RPBE)", "signs": "differ, but only by RPBE's"}, "clean": {"rev-vdW-DF2": -1.54, "r²SCAN+rVV10": -1.62, "optB88-vdW": -1.59, "RPBE": 0.25}}, "rise_of_the_top_from_the_clean_face_eV": {"rev-vdW-DF2": 0.63, "r²SCAN+rVV10": 0.8, "optB88-vdW": 0.42, "RPBE": 0.93, "range": "0.51 eV, 73% of their mean size (0.38 eV without RPBE)", "signs": "agree"}, "entrance": {"about": "A rough estimate of what it costs to get through the layer. PET-MAD pressed the molecule through the layer onto the slab and lifted it off in several ways, and DFT relaxed only the highest point of the lowest one or two, with the height of its centre held and springs that keep its bonds from stretching far, which can raise it. A point whose layer then moved by over 0.8 Å is passed over, so the easiest way in may be lower. It lay 2.0 Å from the slab. That is no saddle, it includes any rearranging of the layer, and the factor has no entropy. In rev-vdW-DF2 it takes 2.2 eV/Å to hold it there, so it's on a steep slope, and the top lies elsewhere. The layer moved by up to 0.6 Å in that relaxation, so a point further in may lie higher.", "above_the_free_molecule_eV": {"rev-vdW-DF2": 0.18, "r²SCAN+rVV10": -0.08, "optB88-vdW": 0.04, "RPBE": 3.8, "range": "3.88 eV, 379% of their mean size (0.26 eV without RPBE)", "signs": "differ"}, "°C": [200, 300, 400], "log10_Boltzmann_factor": {"rev-vdW-DF2": [-2.0, -1.6, -1.4], "r²SCAN+rVV10": [0.0, 0.0, 0.0], "optB88-vdW": [-0.5, -0.4, -0.3], "RPBE": [-40.5, -33.4, -28.5], "range": [40.5, 33.4, 28.5], "range_without_RPBE": [2.0, 1.6, 1.4]}}, "rates": {"about": "By transition-state theory, at kT/h over the highest in free energy of the top and the two sides, with no tunnelling, diffusion or count of equivalent paths. Where two fragments meet, a constant is per site, and is to be multiplied by both coverages. The adsorbate's atoms vibrate harmonically on a rigid slab, with imaginary modes and those under 50 cm⁻¹ raised to that, which understates the entropy of what is loosely bound. They leave out the layer's own vibrations and the entropy of its arrangements. The products apart have no energy here, so no rise to them is counted.", "°C": [200, 300, 400], "forward": {"rev-vdW-DF2_zero_point_change_to_the_top_eV": -0.03, "rev-vdW-DF2_prefactor_over_the_top_at_300_°C_per_s": "9.5e+12", "log10_rate_constant_per_s": {"rev-vdW-DF2": [5.2, 6.6, 7.6], "r²SCAN+rVV10": [4.9, 6.3, 7.3], "optB88-vdW": [4.8, 6.3, 7.3], "RPBE": [5.3, 6.6, 7.6], "range": [0.5, 0.3, 0.3], "range_without_RPBE": [0.4, 0.3, 0.3]}}, "from_the_gas": {"about": "Of an ideal gas that is trapped at every collision, and then either leaves or takes this step, on 15 sites a nm². It assumes a free way to where the path begins, which may be a ready hole in the layer, so the real chance may be orders of magnitude lower, as by the entrance's factor.", "collisions_per_site_and_s_at_10_Pa": [6400.0, 5800.0, 5400.0], "log10_chance_per_collision_if_the_way_in_is_free": {"rev-vdW-DF2": [0.0, 0.0, -0.2], "r²SCAN+rVV10": [0.0, -0.1, -0.7], "optB88-vdW": [0.0, 0.0, 0.0], "RPBE": [-19.5, -17.1, -15.5], "range": [19.5, 17.1, 15.5], "range_without_RPBE": [0.0, 0.1, 0.7]}}}, "in_rev-vdW-DF2": {"apart": {"Al(N(CH3)2)3*": "Al to 2 Al and 1 Sc; N to 1 Sc; N to 1 Al"}, "along_the_path": {"before": {"eV_against_the_top_on_the_structures_mesh": -0.75, "parting_Al1–N24_Å": 1.96, "bonded": "Al to 2 Al and 1 Sc; N to 1 Sc; N to 1 Al"}, "top": {"eV_against_the_top_on_the_structures_mesh": 0.0, "parting_Al1–N24_Å": 2.9, "bonded": "Al to 2 Al and 1 Sc; N to 1 Sc; N to 1 Al"}, "after": {"eV_against_the_top_on_the_structures_mesh": -0.4, "parting_Al1–N24_Å": 4.41, "bonded": "Al to 2 Al and 1 Sc; N to 1 Sc; N to 1 Al and 1 Sc"}}, "at_the_top": {"bonds_to_the_slab_Å": {"Al1–Al(s)": [2.58, 2.98], "Al1–Sc(s)": [2.88], "N6–Sc(s)": [2.45], "N24–Al(s)": [1.94]}, "own_bonds_Å": {"Al1–N6": 1.88, "C2–N6": 1.47, "N6–C7": 1.47, "Al1–N15": 1.8, "C11–N15": 1.45, "N15–C16": 1.45, "C20–N24": 1.47, "N24–C25": 1.46}, "bader_charge_e": -1.27, "bader_charges_e": {"Al1": 1.21, "C2": 0.3, "N6": -1.4, "C7": 0.32, "C11": 0.36, "N15": -1.4, "C16": 0.35, "C20": 0.31, "N24": -1.39, "C25": 0.32}, "work_function_eV": {"the_layer_alone": 3.3, "with_it": 3.1}, "wavenumbers_cm-1": "164i 56 74 82 91 106 109 120 160 166 179 189 198 221 232 236 241 253 267 275 285 291 304 313 357 385 418 478 550 633 904 916 976 1027 1032 1053 1071 1072 1080 1103 1106 1116 1122 1125 1165 1202 1213 1251 1378 1382 1386 1399 1401 1404 1407 1409 1413 1415 1420 1426 1430 1432 1439 1445 1454 1462 2828 2830 2838 2847 2850 2853 2863 2887 2890 2911 2921 2946 2954 2968 2968 2972 2999 3027", "to_the_nearest_spectators_Å": ["H5–H(l) 2.07", "H8–H(l) 2.18", "H3–H(l) 2.38"], "structure_Å": "Al1 0.00 0.00 1.97; C2 -1.36 2.28 2.76; H3 -2.17 1.60 2.43; H4 -1.34 2.28 3.86; H5 -1.64 3.30 2.42; N6 -0.07 1.87 2.19; C7 0.98 2.68 2.81; H8 0.82 3.75 2.59; H9 1.97 2.41 2.43; H10 0.99 2.56 3.92; C11 -0.42 -0.33 4.79; H12 0.26 -0.94 5.42; H13 -1.41 -0.32 5.31; H14 -0.03 0.70 4.78; N15 -0.54 -0.87 3.45; C16 -0.98 -2.25 3.47; H17 -1.97 -2.35 3.96; H18 -0.27 -2.91 4.00; H19 -1.08 -2.63 2.44; C20 2.45 -1.90 2.66; H21 1.80 -2.57 2.07; H22 3.34 -2.48 2.95; H23 1.90 -1.62 3.57; N24 2.81 -0.70 1.89; C25 3.54 0.22 2.77; H26 4.46 -0.25 3.17; H27 3.84 1.13 2.22; H28 2.93 0.52 3.64; Sc(s) 0.14 1.83 -0.26; Al(s) -0.37 -1.04 -0.36; Al(s) 2.33 -0.09 0.11; H(l) -1.30 5.30 2.83; H(l) 1.98 5.58 2.44; H(l) -3.86 1.78 4.10"}}, "notes": ["In RPBE the reactant lies above the free molecule at this structure, so barriers and rates from that state mean little there."], "run_times": ["a search for a fragment's layers with the learned potential PET-MAD (252 atoms): 11,792 s on 16 vCPUs (AMD EPYC).", "anneals by molecular dynamics, and relaxations with a learned potential, and not DFT (168 atoms): 100 s on one shared H100.", "relaxations with a learned potential, and not DFT (168 atoms): 2 s on one shared H100.", "rev-vdW-DF2 relaxation of a slab in our DFT code, 4 runs (168 atoms): 286 to 651 s each on 16 vCPUs (AMD EPYC).", "rev-vdW-DF2 single point on a slab in our DFT code, with a search for lower electronic states, 4 runs (168 to 196 atoms): 45 to 370 s each on 16 vCPUs (AMD EPYC, Intel Xeon).", "a search for a fragment's poses with the learned potential PET-MAD (140 atoms): 1,860 s on 16 vCPUs (Intel Xeon).", "a search for a step's saddles with the learned potential PET-MAD, 2 runs (140 to 196 atoms): 808 to 2,763 s each on 16 vCPUs (AMD EPYC, Intel Xeon).", "a search for a fragment's poses among spectators with the learned potential PET-MAD (196 atoms): 3,311 s on 16 vCPUs (Intel Xeon).", "rev-vdW-DF2 search for a saddle and its ends in our DFT code, with the learned potential PET-MAD choosing the steps (196 atoms): 1,222 s on 16 vCPUs (AMD EPYC).", "r²SCAN+rVV10 single point on a slab in our DFT code, with a search for lower electronic states, 2 runs (168 to 196 atoms): 145 to 185 s each on 16 vCPUs (AMD EPYC, Intel Xeon).", "optB88-vdW single point on a slab in our DFT code, with a search for lower electronic states, 2 runs (168 to 196 atoms): 64 to 104 s each on 16 vCPUs (AMD EPYC, Intel Xeon).", "RPBE single point on a slab in our DFT code, with a search for lower electronic states, 2 runs (168 to 196 atoms): 27 to 32 s each on 16 vCPUs (AMD EPYC).", "rev-vdW-DF2 force constants of an adsorbate by finite differences in our DFT code, 5 runs (196 atoms): 660 to 3,007 s each on 16 vCPUs (AMD EPYC, Intel Xeon)."]}